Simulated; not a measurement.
{"formula": "Ba2PbUO6", "space_group": "Fm-3m", "property": "Seebeck coefficient against doping and temperature", "of": {"carriers": "electrons"}, "method": {"name": "Boltzmann equation at a constant relaxation time, on HSE06's bands with spin–orbit coupling, as our own script fitted them to its levels and r²SCAN's", "program": "The DFT code and BoltzTraP2 26.3.1", "known_error": "In our only tests with gaps over 1 eV in r²SCAN, on three oxides and TiCoSb, whose gaps reach 2.2 eV, it fell short of all 14 measured coefficients, typically by a third."}, "notes": ["BoltzTraP2 interpolated the bands from 70 k-points that symmetry leaves distinct, and misses further points near the edges by about 1 meV.", "Each mass is that of one parabolic band with as many electrons and the same conductivity or Seebeck coefficient.", "While one sign of carrier conducts, the coefficient depends on how the relaxation time changes with energy, and not on its length. The second set of values has scattering in proportion to the density of states, which in doped crystals missed measurements by more, nearly always falling short, and sometimes had the wrong sign.", "Doping only moves the Fermi level in the static crystal's bands, which is crude at 10²¹ per cm³. Phonon drag and polarons are left out, and whether the crystal can be so doped or so heated isn't calculated.", "The remaining notes are on the crystal's structure and ground state.", "Where empty 5f levels set the gap, that in r²SCAN can be far narrower than a hybrid functional's, and we haven't tested it against measurement.", "With spin–orbit coupling a gap in r²SCAN is usually too narrow, so it needn't be nearer the real one than the gap without."], "caution": "Some of these results are doubtful; see the notes after them.", "structure": {"cell": {"a": 8.961}, "sites": [["Ba", "8c", 0.25, 0.25, 0.25], ["Pb", "4a", 0, 0, 0], ["U", "4b", 0.5, 0.5, 0.5], ["O", "24e", 0.2686, 0, 0]], "relaxed_in": "r²SCAN", "starting_structure": "a calculated one from the Materials Project"}, "values": {"net_doping_per_cm3": [1e+18, 1e+19, 1e+20, 1e+21], "seebeck_coefficient_microvolt_per_K": {"300 K": [-831, -634, -436, -237], "600 K": [-1014, -817, -619, -426], "900 K": [-1049, -850, -652, -452]}, "seebeck_coefficient_with_scattering_by_density_of_states_microvolt_per_K": {"300 K": [-1098, -903, -706, -511], "600 K": [-1065, -868, -669, -465], "900 K": [-1035, -836, -637, -434]}, "conductivity_over_relaxation_time_1e18_per_ohm_m_s": {"300 K": [0.00017, 0.0017, 0.017, 0.16], "600 K": [0.00022, 0.0022, 0.022, 0.22], "900 K": [0.00044, 0.0044, 0.044, 0.46]}, "fermi_level_above_the_conduction_band_bottom_eV": {"300 K": [-0.22, -0.16, -0.1, -0.04], "600 K": [-0.46, -0.34, -0.22, -0.1], "900 K": [-0.7, -0.53, -0.35, -0.16]}, "conductivity_mass_in_electron_masses": {"300 K": [170, 170, 170, 180], "600 K": [130, 130, 130, 130], "900 K": [64, 64, 64, 61]}, "seebeck_mass_in_electron_masses": {"300 K": [14, 14, 14, 13], "600 K": [28, 28, 29, 30], "900 K": [25, 25, 25, 24]}, "highest_power_factor_over_relaxation_time_1e10_W_per_m_K2_s": {"300 K": 0.87, "600 K": 4.1, "900 K": 9.5}, "doping_at_that_power_factor_per_cm3": {"300 K": 1e+21, "600 K": 1e+21, "900 K": 1e+21}, "seebeck_coefficient_at_that_power_factor_microvolt_per_K": {"300 K": -237, "600 K": -426, "900 K": -452}, "gap_of_these_bands_eV": 2.46}, "ground_state": {"method": "r²SCAN", "program": "dft", "energy_above_hull_meV_per_atom": 115, "magnetic_order": "none"}, "notes_on_the_results": {"notes": ["The electrons are so heavy that they may hop rather than move in bands, which the calculation assumes.", "The bands are r²SCAN's, corrected by a fit to HSE06's own levels at 43 k-points. Near the edges the fit misses a point that is left out of it by about 1 meV, on average.", "The bands have a gap of 2.46 eV, against a gap of 1.10 eV in r²SCAN with spin–orbit coupling. HSE06 places f bands only roughly, so these results would be unreliable if the narrow f bands of U lay near a band edge, which this calculation doesn't tell.", "Within 0.3 eV of their bottom, the conduction bands have minima at X (one valley) and at X (3 valleys, 0.09 eV higher). Valleys with a barrier of under 15 meV between them count as one.", "The electrons are so heavy that their band is probably the f band of U, so these values are unreliable.", "The highest power factor is sought among the dopings of 10¹⁷ to 10²¹ per cm³ that give the coefficient the carriers' own sign, and leave the Fermi level within 0.5 eV of the gap. At 300, 600 and 900 K it is still rising at one of those limits."]}, "run_times": {"this_property": ["r²SCAN+SOC single point with band energies, 3 runs (10 atoms, 4×4×4 k-mesh): from 6 s (bands at 17 k-points) to 39 s (bands at 74 k-points) on 16 vCPUs, summing to 54 s.", "r²SCAN+SOC single point with band energies, 2 runs (10 atoms, 4×4×4 k-mesh): 12 s (bands at 3 k-points) and 14 s (bands at 4 k-points) on 4 vCPUs (Intel Xeon).", "Gaussian-process model of a hybrid's correction to the bands, 3 runs: 1 s each on 4 vCPUs (AMD EPYC), summing to 3 s.", "HSE06+SOC single point with band energies, 2 runs (10 atoms, 3×3×3 k-mesh, light settings): 4.8 min (bands at 17 k-points) and 5.4 min (bands at 22 k-points) on 16 vCPUs (AMD EPYC).", "BoltzTraP2, band interpolation and Boltzmann transport (10 atoms, 5 bands, 70 irreducible k-points): 6 s on 4 vCPUs (AMD EPYC).", "BoltzTraP2, band interpolation and search for valleys (10 atoms, 5 bands, 70 irreducible k-points): 3 s on 4 vCPUs (AMD EPYC).", "Together these used 3.0 vCPU-hours."]}}